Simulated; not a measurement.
{"material": "amorphous SiO₂/largely crystalline HfO₂ with an oxide layer of 75% B and 25% Ba", "family": "dipole layers between amorphous silica and largely crystalline hafnia", "design": {"dopant": "B", "codopant": "Ba", "share": 25}, "added_cations_1e14_per_cm2": {"B": 5.44, "Ba": 1.81}, "method": "Learned potentials made this structure. NEP89 quenched the two films, and PET-MAD relaxed them, and then, with every mass set to 25 u, melted the middle of the stack at 5000 K, held it at 3200 K for 4.5 ps, cooled it to 1400 K in 9 ps and then to 100 K, and relaxed it. r²SCAN at 500 eV (PAW, Γ point, dipole correction) then relaxed it for up to 12 steps, towards 0.12 eV/Å. Atoms tagged 0 stayed where the potentials put them, and those tagged 2 moved as one body. The undoped stacks' and crystalline oxides' values were calculated beforehand in the DFT code, with the same PAW files. A threshold shift is the vacuum step of a blank, which is the same stack with a layer of HfO₂, less this stack's.", "check_against_measurements": "This method missed its check: for six elements, differences between mean shifts were 0.32 V off, where 0.25 was allowed and predicting no change gives 0.44. That supports a large change's direction, and not its size. The other quantities are unchecked. No measured shift was compared for B. No measured shift was compared for Ba.", "limits": "There is no silicon channel, gate metal or fixed charge, and the layer was put at the interface by hand. The potentials have no explicit long-range electrostatics. PET-MAD's energies favour large dipoles more than r²SCAN's do, so it probably exaggerates differences between layers. The slab's free faces can set its gap. The melt's height is fixed by an assumed volume for each oxide, which the added thickness mostly repeats.", "note": "This is one small glass. Its step scatters from glass to glass by 0.6 to 1.2 V, depending on the layer, so only the mean of many is a prediction. A state's shares are as the DFT code divides it among the atoms, and another division would give other shares.", "zero_of_the_shifts": "The blank only adds HfO₂ to HfO₂, which should shift nothing, yet its vacuum step lies 0.26 ± 0.05 V from that of the stack with no layer, for an unknown cause. So the zero of these shifts is unsure by about that much, and those from the blank were mostly more negative than the measured ones.", "threshold_shift_of_all_cells_V": {"mean": -0.662, "standard_error": 0.083, "cells": 128, "mean_from_the_stack_with_no_layer": -0.397}, "r2SCAN": {"vacuum_step_hafnia_less_silica_eV": 0.317, "slab_gap_eV": 3.823, "highest_filled_state_shares": {"O": 0.96, "Si": 0.0, "Hf": 0.04, "Ba": 0.0, "B": 0.0}, "lowest_empty_state_shares": {"O": 0.64, "Si": 0.14, "Hf": 0.14, "Ba": 0.06, "B": 0.02}, "threshold_shift_V": -1.487, "largest_force_left_eV_per_angstrom": 0.118, "dopants": {"B": {"effective_coordination_number": 2.96, "oxygen_bond_angstrom": 1.375, "share_of_its_oxygens_on_Si": 0.12, "share_of_its_oxygens_on_Hf": 0.88}, "Ba": {"effective_coordination_number": 5.16, "oxygen_bond_angstrom": 2.726, "share_of_its_oxygens_on_Si": 0.4, "share_of_its_oxygens_on_Hf": 0.6}}, "Si_O_Si_bridges": 44, "oxygens_on_one_Si": 8, "O_O_bonds": 0}, "structure_from_the_learned_potentials": {"cell_angstrom": [10.5, 10.5, 29.0], "elements": "O O O O O Si Si O O O O O O O Si O O Si O O O Si Si Si Si O O Si O O O Si O Si O O O O O O O Si O O O Si O Si O O Si Si O O Si O Si O O Si Si O O O Si O Si O O Si O Si Hf Hf Hf Hf Hf O O O O Hf O O Hf O Hf Hf Hf O O O O Hf O Hf O O O O O O O O O O O O O O O Hf Hf O Hf O Hf O O O Hf O Hf O O O O Hf O Hf O Hf Hf Hf O O O O O O O O O Hf Ba O Ba O O B O B B B B O O B O O O O O", "tags": "1110111100111110000111101000101100000110110110000100000100101100011000012121212121222121221112221112222122112112122122121111221111112122122122111111111111111111111", "positions_angstrom": [[3.748, 8.786, 12.59], [2.508, 7.595, 10.558], [2.143, 4.38, 10.11], [6.349, 4.383, 5.863], [6.925, 8.826, 9.54], [3.519, 7.359, 11.818], [3.404, 3.603, 10.773], [4.644, 4.616, 10.585], [3.03, 7.819, 6.216], [0.044, 4.913, 8.594], [10.352, 0.474, 9.893], [7.763, 3.007, 12.424], [5.397, 10.245, 11.156], [7.14, 5.102, 11.161], [3.895, 10.198, 11.74], [4.617, 9.996, 6.384], [5.6, 1.878, 5.87], [1.66, 4.864, 8.65], [2.139, 3.711, 7.618], [2.687, 4.859, 14.676], [5.019, 6.959, 11.346], [7.627, 3.52, 10.916], [2.489, 8.886, 9.543], [7.954, 4.515, 6.128], [5.76, 5.766, 10.549], [3.749, 8.804, 8.565], [10.024, 2.492, 7.549], [2.183, 3.877, 5.997], [6.516, 2.733, 10.072], [4.959, 3.397, 7.943], [10.315, 0.269, 12.567], [9.571, 10.376, 11.183], [3.728, 3.622, 5.567], [8.817, 10.15, 6.264], [9.662, 0.844, 5.532], [1.021, 2.878, 5.402], [1.15, 9.013, 8.562], [4.693, 2.747, 14.33], [6.255, 6.318, 9.135], [2.187, 6.271, 8.055], [7.983, 0.155, 11.175], [3.365, 2.25, 13.549], [5.723, 0.973, 8.342], [9.693, 8.788, 10.464], [2.766, 10.14, 10.559], [6.803, 7.678, 8.415], [1.872, 5.429, 5.588], [10.202, 9.527, 9.046], [5.679, 7.827, 7.246], [3.67, 0.816, 12.853], [5.149, 3.364, 6.315], [10.038, 2.383, 5.922], [9.385, 9.998, 7.765], [8.171, 4.303, 7.743], [5.798, 0.552, 6.76], [3.932, 2.25, 10.023], [9.48, 3.697, 8.491], [8.848, 3.365, 5.382], [7.745, 1.875, 14.794], [4.233, 8.568, 7.051], [6.837, 9.466, 11.073], [9.003, 3.419, 10.039], [7.244, 10.468, 6.381], [8.555, 5.945, 5.611], [9.135, 7.288, 6.33], [3.021, 3.267, 12.299], [5.292, 2.324, 9.114], [8.223, 7.359, 7.689], [0.26, 7.228, 6.508], [1.817, 6.752, 6.544], [8.934, 8.699, 5.529], [8.259, 3.15, 13.983], [0.881, 1.327, 23.182], [7.355, 3.69, 18.52], [3.475, 3.077, 22.097], [8.482, 8.23, 19.304], [8.723, 6.577, 22.074], [6.429, 3.126, 16.793], [2.359, 4.826, 21.802], [5.534, 0.624, 17.673], [7.604, 4.828, 21.789], [10.336, 4.861, 19.51], [4.846, 3.081, 23.571], [7.288, 10.072, 23.607], [6.14, 1.326, 23.193], [8.956, 10.117, 19.893], [3.476, 6.579, 22.094], [0.874, 3.991, 15.013], [8.721, 10.077, 22.073], [2.032, 3.075, 23.618], [0.793, 8.381, 16.654], [1.289, 6.135, 19.029], [3.917, 10.116, 19.884], [6.14, 4.827, 23.191], [10.09, 3.077, 23.549], [0.885, 4.825, 23.184], [2.848, 6.314, 12.836], [6.778, 5.634, 17.608], [8.913, 3.236, 19.966], [4.885, 1.333, 21.612], [4.886, 8.327, 21.61], [7.289, 6.577, 23.605], [2.031, 6.578, 23.611], [6.605, 8.466, 19.335], [7.605, 8.326, 21.786], [10.132, 1.33, 21.592], [4.804, 5.827, 14.157], [0.942, 2.964, 19.351], [10.133, 8.331, 21.594], [9.838, 3.435, 13.862], [3.293, 2.975, 19.943], [6.142, 8.325, 23.189], [8.581, 5.883, 16.319], [7.288, 3.078, 23.607], [0.884, 8.328, 23.182], [2.753, 1.842, 18.073], [3.474, 10.08, 22.094], [4.844, 10.08, 23.566], [7.527, 4.526, 14.728], [2.03, 10.078, 23.615], [1.472, 1.076, 16.457], [8.951, 6.415, 19.982], [4.615, 1.446, 19.253], [9.189, 4.685, 17.877], [10.091, 6.578, 23.548], [4.845, 6.579, 23.57], [8.326, 1.844, 18.017], [4.665, 8.36, 19.297], [3.463, 6.77, 19.864], [5.48, 4.219, 15.346], [2.139, 2.128, 14.588], [7.141, 1.158, 16.611], [8.722, 3.078, 22.074], [9.82, 1.383, 19.353], [2.357, 1.33, 21.799], [10.133, 4.826, 21.596], [2.572, 8.093, 18.242], [2.36, 8.331, 21.801], [4.883, 4.832, 21.611], [0.696, 2.942, 16.579], [10.089, 10.083, 23.548], [7.604, 1.327, 21.796], [8.923, 7.61, 17.468], [9.515, 8.818, 15.828], [5.796, 8.456, 14.764], [7.098, 8.454, 12.281], [8.983, 6.765, 12.652], [2.646, 9.871, 16.649], [0.273, 0.49, 17.912], [3.45, 5.666, 13.921], [0.103, 0.165, 15.028], [2.271, 2.647, 19.1], [5.449, 6.106, 17.366], [10.381, 10.115, 13.785], [1.975, 8.789, 17.13], [8.148, 7.386, 15.035], [10.06, 8.786, 13.819], [2.356, 6.945, 19.03], [10.286, 5.631, 15.409], [5.119, 7.416, 17.469], [4.598, 5.176, 16.849], [7.864, 9.878, 16.134], [6.022, 2.811, 19.567]]}, "structure_after_r2SCAN": {"cell_angstrom": [10.5, 10.5, 29.0], "elements": "O O O O O Si Si O O O O O O O Si O O Si O O O Si Si Si Si O O Si O O O Si O Si O O O O O O O Si O O O Si O Si O O Si Si O O Si O Si O O Si Si O O O Si O Si O O Si O Si Hf Hf Hf Hf Hf O O O O Hf O O Hf O Hf Hf Hf O O O O Hf O Hf O O O O O O O O O O O O O O O Hf Hf O Hf O Hf O O O Hf O Hf O O O O Hf O Hf O Hf Hf Hf O O O O O O O O O Hf Ba O Ba O O B O B B B B O O B O O O O O", "tags": "1110111100111110000111101000101100000110110110000100000100101100011000012121212121222121221112221112222122112112122122121111221111112122122122111111111111111111111", "positions_angstrom": [[3.73, 8.746, 12.562], [2.477, 7.568, 10.54], [2.135, 4.392, 10.11], [6.349, 4.383, 5.863], [6.928, 8.855, 9.49], [3.501, 7.323, 11.795], [3.401, 3.591, 10.74], [4.648, 4.589, 10.525], [3.03, 7.819, 6.216], [0.044, 4.913, 8.594], [10.322, 0.483, 9.861], [7.738, 2.915, 12.349], [5.383, 10.19, 11.106], [7.127, 5.063, 11.142], [3.894, 10.148, 11.711], [4.617, 9.996, 6.384], [5.6, 1.878, 5.87], [1.66, 4.864, 8.65], [2.139, 3.711, 7.618], [2.733, 4.758, 14.61], [4.99, 6.935, 11.292], [7.611, 3.487, 10.88], [2.482, 8.869, 9.54], [7.954, 4.515, 6.128], [5.759, 5.745, 10.529], [3.749, 8.804, 8.565], [10.024, 2.492, 7.549], [2.183, 3.877, 5.997], [6.503, 2.707, 10.04], [4.959, 3.397, 7.943], [10.324, 0.29, 12.495], [9.546, 10.378, 11.149], [3.728, 3.622, 5.567], [8.817, 10.15, 6.264], [9.662, 0.844, 5.532], [1.021, 2.878, 5.402], [1.15, 9.013, 8.562], [4.719, 2.667, 14.271], [6.285, 6.311, 9.13], [2.187, 6.271, 8.055], [7.959, 0.137, 11.167], [3.391, 2.206, 13.486], [5.723, 0.973, 8.342], [9.681, 8.785, 10.438], [2.746, 10.119, 10.549], [6.803, 7.678, 8.415], [1.872, 5.429, 5.588], [10.202, 9.527, 9.046], [5.679, 7.827, 7.246], [3.703, 0.783, 12.795], [5.149, 3.364, 6.315], [10.038, 2.383, 5.922], [9.385, 9.998, 7.765], [8.171, 4.303, 7.743], [5.798, 0.552, 6.76], [3.891, 2.235, 9.973], [9.48, 3.697, 8.491], [8.848, 3.365, 5.382], [7.79, 1.775, 14.666], [4.233, 8.568, 7.051], [6.833, 9.434, 11.045], [8.999, 3.396, 10.02], [7.244, 10.468, 6.381], [8.555, 5.945, 5.611], [9.135, 7.288, 6.33], [3.049, 3.245, 12.26], [5.269, 2.314, 9.104], [8.223, 7.359, 7.689], [0.26, 7.228, 6.508], [1.817, 6.752, 6.544], [8.934, 8.699, 5.529], [8.284, 3.069, 13.882], [0.873, 1.2, 22.945], [7.362, 3.574, 18.352], [3.468, 2.95, 21.86], [8.479, 8.119, 19.129], [8.716, 6.45, 21.837], [6.43, 2.998, 16.642], [2.351, 4.698, 21.565], [5.495, 0.506, 17.439], [7.596, 4.7, 21.553], [10.35, 4.748, 19.294], [4.838, 2.954, 23.334], [7.281, 9.944, 23.37], [6.133, 1.198, 22.957], [8.936, 10.012, 19.671], [3.469, 6.451, 21.858], [0.889, 3.898, 14.881], [8.714, 9.949, 21.836], [2.025, 2.947, 23.382], [0.841, 8.229, 16.39], [1.305, 6.001, 18.771], [3.91, 10.005, 19.656], [6.133, 4.699, 22.954], [10.083, 2.949, 23.312], [0.877, 4.697, 22.947], [2.855, 6.261, 12.804], [6.75, 5.519, 17.34], [8.93, 3.12, 19.744], [4.878, 1.206, 21.375], [4.878, 8.2, 21.374], [7.282, 6.45, 23.368], [2.023, 6.45, 23.374], [6.602, 8.354, 19.078], [7.597, 8.199, 21.55], [10.125, 1.203, 21.356], [4.83, 5.79, 14.105], [0.961, 2.849, 19.154], [10.126, 8.204, 21.357], [9.859, 3.348, 13.71], [3.32, 2.879, 19.712], [6.134, 8.197, 22.952], [8.601, 5.788, 16.153], [7.281, 2.951, 23.37], [0.877, 8.201, 22.945], [2.756, 1.746, 17.855], [3.466, 9.953, 21.857], [4.837, 9.953, 23.329], [7.555, 4.429, 14.617], [2.022, 9.95, 23.378], [1.479, 0.976, 16.309], [8.943, 6.277, 19.748], [4.621, 1.331, 19.049], [9.177, 4.567, 17.673], [10.084, 6.451, 23.312], [4.837, 6.451, 23.334], [8.329, 1.723, 17.837], [4.658, 8.254, 19.098], [3.467, 6.635, 19.629], [5.492, 4.144, 15.285], [2.133, 2.047, 14.468], [7.145, 1.04, 16.449], [8.714, 2.95, 21.837], [9.827, 1.258, 19.155], [2.35, 1.202, 21.562], [10.125, 4.698, 21.359], [2.587, 7.968, 18.01], [2.352, 8.203, 21.564], [4.876, 4.704, 21.374], [0.656, 2.843, 16.426], [10.081, 9.955, 23.311], [7.597, 1.199, 21.559], [8.962, 7.514, 17.297], [9.533, 8.722, 15.672], [5.809, 8.367, 14.728], [7.101, 8.377, 12.196], [9.057, 6.689, 12.53], [2.651, 9.764, 16.431], [0.273, 0.336, 17.725], [3.479, 5.601, 13.878], [0.091, 0.081, 14.92], [2.284, 2.551, 18.889], [5.403, 5.978, 17.196], [10.377, 10.072, 13.67], [1.998, 8.662, 16.9], [8.187, 7.298, 14.86], [10.068, 8.744, 13.637], [2.375, 6.808, 18.781], [10.304, 5.538, 15.232], [5.093, 7.294, 17.248], [4.53, 5.011, 16.794], [7.869, 9.766, 15.982], [6.066, 2.644, 19.389]]}, "run_times": ["melt and quench of 2 cells with the learned potential PET-MAD, 64 runs (163 atoms): 2,264 to 5,945 s each on 4 vCPUs (AMD EPYC, Intel Xeon).", "r²SCAN relaxation, 128 runs (163 atoms): 100 to 1,123 s each on 16 vCPUs (AMD EPYC, Intel Xeon).", "HSE06 single point, 4 runs (163 atoms): 363 to 443 s each on 16 vCPUs (AMD EPYC)."]}